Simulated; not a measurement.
{"material": "amorphous Ge₄₄Se₃₅Te₂₁", "nominal_atomic_percent": {"Ge": 44.0, "Se": 35.0, "Te": 21.0}, "how_its_cells_were_made": "A learned potential (a NEP) cooled 6 melts of about 100 atoms (starting temperature 1200 K) at 0.7 K/ps, under 0.3 GPa, and another, PET-MAD, annealed them. VASP, in r²SCAN+rVV10 without spin, then relaxed each glass's atoms and volume at 0 K. The melts were cooled under a load, which was chosen to bring six trial glasses near their measured densities. So fast a quench leaves more disorder than a real glass has, and the composition may really crystallise or unmix.", "cell": "Number 2 of 6. One cell's values scatter about the glass's.", "atoms_in_the_cell": {"Ge": 44, "Se": 35, "Te": 21}, "structure": {"method": "A learned potential's quench, last relaxed in r²SCAN+rVV10 by our DFT code.", "cubic_cell_side_angstrom": 14.159, "positions_angstrom": {"Ge": [[7.43, 10.73, 7.34], [13.4, 7.06, 13.67], [1.69, 3.26, 1.88], [0.06, 3.61, 12.11], [13.98, 7.64, 6.19], [2.43, 2.52, 12.1], [13.06, 10.99, 13.72], [6.04, 10.78, 0.37], [2.56, 1.84, 3.99], [7.25, 3.48, 7.75], [9.06, 6.91, 11.85], [2.13, 0.53, 8.26], [4.49, 8.87, 10.59], [5.3, 14.11, 1.28], [9.65, 9.17, 12.96], [1.24, 5.34, 5.99], [2.27, 6.43, 11.58], [10.22, 11.77, 10.33], [12.96, 1.79, 6.72], [9.18, 5.01, 5.03], [1.95, 9.75, 13.3], [9.27, 1.75, 4.71], [3.75, 10.16, 2.39], [6.26, 2.29, 12.89], [12.36, 0.01, 9.97], [10.71, 3.87, 9.91], [10.84, 9.6, 6.71], [2.58, 12.77, 11.39], [9.75, 14.1, 7.53], [6.58, 6.85, 8.29], [9.18, 0.82, 11.66], [3.61, 11.36, 8.25], [12.79, 5.01, 8.8], [12.23, 8.91, 2.35], [0.45, 0.46, 0.09], [3.71, 13.22, 5.1], [9.03, 6.72, 1.83], [10.09, 12.29, 4.62], [4.86, 4.84, 4.84], [9.98, 4.11, 13.94], [3.08, 9.26, 6.91], [8.32, 13.5, 13.97], [2.49, 6.4, 2.9], [12.54, 12.84, 2.31]], "Se": [[5.19, 4.99, 7.82], [6.05, 8.66, 6.89], [4.28, 10.96, 4.61], [3.7, 11.82, 0.72], [3.39, 0.88, 10.56], [3.5, 7.06, 4.92], [12.48, 10.96, 3.74], [0.51, 5.17, 3.5], [4.08, 8.5, 12.92], [4.81, 0.71, 3.82], [5.67, 8.9, 1.99], [1.48, 13.99, 5.11], [8.88, 10.18, 5.25], [3.16, 3.19, 5.87], [6.11, 14.05, 12.65], [2.78, 8.11, 9.2], [6.39, 7.4, 10.62], [8.19, 13.9, 5.7], [5.07, 11.14, 10.15], [10.54, 2.21, 7.54], [7.15, 12.49, 1.9], [11.42, 1.85, 11.36], [11.23, 12.47, 0.36], [0.69, 12.92, 1.72], [12.97, 4.31, 6.46], [8.03, 2.96, 11.42], [0.5, 8.18, 11.8], [8.48, 13.62, 9.48], [1.51, 12.32, 9.13], [1.09, 5.3, 13.66], [7.31, 3.25, 5.15], [11.78, 9.71, 12.02], [2.73, 1.22, 0.02], [8.01, 5.91, 13.92], [14.02, 1.6, 9.03]], "Te": [[6.77, 2.56, 1.33], [4.92, 13.47, 7.37], [11.67, 7.64, 4.73], [14.03, 13.23, 12.06], [0.57, 10.14, 6.31], [11.9, 0.83, 3.65], [8.94, 5.76, 7.78], [9.47, 1.44, 2.02], [9.5, 9.31, 1.46], [8.18, 11.25, 12.17], [13.11, 2.42, 0.67], [9.24, 9.56, 9.06], [4.22, 4.68, 1.94], [1.51, 8.75, 1.87], [11.15, 5.26, 2.02], [1.12, 4.77, 9.68], [11.71, 12.46, 6.94], [11.54, 5.64, 12.11], [7.56, 6.82, 3.95], [12.68, 7.62, 8.52], [4.5, 4.12, 12.1]]}}, "density": {"method": "The volume that VASP's r²SCAN+rVV10 gave after the learned potential's quench.", "known_error": "It was about 4% under the measured density in 32 chalcogenide glasses and films.", "g_per_cm3": 5.05}, "thermal_conductivity": {"method": "Calculated by the harmonic theory of Allen and Feldman, in r²SCAN+rVV10 without spin, by our plane-wave PAW DFT code. That relaxed the cell's atoms again at its volume, to 0.003 eV/Å, and found its force constants by perturbation theory, at 300 eV and Γ. They were interpolated to 4×4×4 wavevectors. The long-ranged forces of the Born charges are left out in this cell, where the filled and empty levels at that k-point, which may be a defect's, lie within 0.5 eV, and the levels there are smeared by 0.05 eV. A mode's diffusivity sums its couplings to the others by the heat flux, and we gave that sum's delta function a Gaussian's standard deviation of 0.37 meV, which is four spacings of the lower half of the modes. The modes have Bose–Einstein statistics, and the structure is frozen at every temperature. Anharmonicity, the long free paths of sound waves, any electrons' heat and a film's interfaces are left out.", "known_error": "It usually reads low, and it failed its check on changes. For about 35 chalcogenide glasses and films at room temperature, it gave a median of about 0.75 of the measured value, and 0.6 to 1.15 for eight in ten. Most bulk selenides read about 0.7, as did Ge₂Sb₂Te₅, the best-measured film, while one laboratory's films and two Te-rich glasses mostly read high. It followed the changes among bulk Ge–Ga–Se glasses, but among like tellurides it did worse than assuming none. Other temperatures are unchecked, and many such glasses soften or crystallise below 600 K.", "at_300_k_w_per_m_k": 0.185, "along_x_y_and_z_at_300_k_w_per_m_k": [0.162, 0.199, 0.194], "by_temperature_w_per_m_k": {"100 K": 0.169, "150 K": 0.178, "200 K": 0.182, "250 K": 0.184, "300 K": 0.185, "400 K": 0.186, "500 K": 0.186, "600 K": 0.187}}, "run_times": ["r²SCAN+rVV10 relaxation, perturbation theory and Allen–Feldman sums in our DFT code (100 atoms): 851 s on 16 vCPUs (AMD EPYC)."]}